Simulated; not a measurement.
{"formula": "NaCoPuCl6", "space_group": "P-31c", "property": "electric field gradients and quadrupole couplings", "method": {"name": "r²SCAN+U (U = 2.3 eV on Co and 1 eV on Pu)", "program": "dft", "known_error": "In our tests on 74 crystals, none a known magnet or with a U, 83 quadrupole couplings lay typically 10% from the measured ones, but small ones can be far off, and in four salts with nearly degenerate d orbitals Fe's Mössbauer splittings were mostly 1.6 to 3 times too large."}, "notes": ["The gradients are for atoms at rest. Vzz is the tensor's principal value of largest size. A coupling is the size of eQVzz/h, for the isotope's tabulated quadrupole moment Q (Stone, IAEA, INDC(NDS)-0833, 2021).", "Spin–orbit coupling is left out, which can move the gradients at and beside Pu. In our tests it moved some heavy elements' by next to nothing, and Bi's in Bi₂Se₃ by over half.", "The remaining notes are on the crystal's structure and ground state.", "In our tests on five chlorides and bromides, the gap in r²SCAN with a U was up to 1.5 eV too narrow.", "With spin–orbit coupling a gap in r²SCAN+U is usually too narrow, so it needn't be nearer the real one than the gap without.", "r²SCAN+U can choose the wrong magnetic order, or give one to a crystal that really has none."], "caution": "The crystal's structure or ground state is in some doubt; see the notes after the results.", "structure": {"cell": {"a": 6.703, "c": 12.074}, "sites": [["Na", "2b", 0, 0, 0], ["Co", "2c", "1/3", "2/3", 0.25], ["Pu", "2d", "2/3", "1/3", 0.25], ["Cl", "12i", 0.0303, 0.3656, 0.1323]], "relaxed_in": "r²SCAN+U (U = 2.3 eV on Co and 1 eV on Pu)", "starting_structure": "a calculated one from the Alexandria database"}, "values": {"sites": {"Na": {"Vzz_1e21_V_per_m2": -0.047, "asymmetry": 0.44, "isotope": "23Na", "quadrupole_coupling_size_MHz": 0.119, "highest_NQR_line_MHz": 0.061}, "Co": {"Vzz_1e21_V_per_m2": 7.99, "asymmetry": 0.05, "isotope": "59Co", "quadrupole_coupling_size_MHz": 81.1, "highest_NQR_line_MHz": 17.4}, "Pu": {"Vzz_1e21_V_per_m2": null}, "Cl": {"Vzz_1e21_V_per_m2": -6.82, "asymmetry": 0.65, "isotope": "35Cl", "quadrupole_coupling_size_MHz": 13.5, "highest_NQR_line_MHz": 7.19}}}, "ground_state": {"method": "r²SCAN+U", "program": "dft", "energy_above_hull_meV_per_atom": 33, "magnetic_order": "antiferromagnetic", "kind_of_order_is_decided_in_this_method": false}, "notes_on_the_results": {"notes": ["In 10²¹ V/m², Vzz comes out as +19.2 (asymmetry 0.21) at Pu. That isn't given as a value, since the f shell may be partly filled, and this calculation can't be relied on for which of its orbitals are filled.", "By Löwdin's projections, Cl's p orbital along the axis of Vzz holds 1.90 electrons, and the two across it 1.81 each on average. These counts move charge from anions to cations, so they compare only between sites with like neighbours, and to about 0.03 electron. In our tests an imbalance of under 0.2 electron followed the gradient poorly.", "The gradients are those of the magnetic state, whose order, uneven filling of the orbitals or slight distortion can give a site a gradient or an asymmetry that the structure's symmetry forbids. Where it makes a site's atoms differ, the largest is given. Vzz runs from −6.82 to −6.34 at Cl. An NQR line leaves out the hyperfine field of that order, which would split it.", "The remaining notes are on the crystal's structure and ground state.", "The ground state's moments on plutonium are the spins alone, without the orbital moments that spin–orbit coupling brings. The real moments on plutonium, and their order, may be quite different, or they may vanish.", "The magnetic order is undecided, since the lowest states are too close to rank with confidence.", "An order of the f orbitals strains the crystal by up to 0.3%, which is averaged out in the structure that is given.", "The electrons with a U may settle in several states, and this is the lowest that a search found in this cell."]}, "run_times": {"this_property": ["r²SCAN+U single point with electric field gradients (18 atoms, 96 k-points, spin-polarised): 1.7 min on 16 vCPUs (Intel Xeon).", "r²SCAN+U single point (18 atoms, 96 k-points, spin-polarised): 3.8 min on 16 vCPUs (Intel Xeon).", "Together these used 88 vCPU-minutes."]}}